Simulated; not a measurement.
{"material": "amorphous SiO₂/largely crystalline HfO₂ with an oxide layer of 75% Nd and 25% Dy", "family": "dipole layers between amorphous silica and largely crystalline hafnia", "design": {"dopant": "Dy", "codopant": "Nd", "share": 75}, "added_cations_1e14_per_cm2": {"Dy": 1.81, "Nd": 5.44}, "method": "Learned potentials made this structure. NEP89 quenched the two films, and PET-MAD relaxed them, and then, with every mass set to 25 u, melted the middle of the stack at 5000 K, held it at 3200 K for 4.5 ps, cooled it to 1400 K in 9 ps and then to 100 K, and relaxed it. r²SCAN in our DFT code at 500 eV (PAW, Γ point, dipole correction) then relaxed it for up to 12 steps, towards 0.12 eV/Å. Atoms tagged 0 stayed where the potentials put them, and those tagged 2 moved as one body. The undoped stacks' and crystalline oxides' values were calculated beforehand in our DFT code, with the same PAW files. A threshold shift is the vacuum step of a blank, which is the same stack with a layer of HfO₂, less this stack's. The learned potential is poor for open 4f shells, so it melted Y in place of Dy, and only the DFT relaxation tells the two apart. There Dy is trivalent, with its 4f electrons held in the core, so their levels are left out of the gap. The learned potential is poor for open 4f shells, so it melted La in place of Nd, and only the DFT relaxation tells the two apart. There Nd is trivalent, with its 4f electrons held in the core, so their levels are left out of the gap.", "check_against_measurements": "This method missed its check: for six elements, differences between mean shifts were 0.32 V off, where 0.25 was allowed and predicting no change gives 0.44. That supports a large change's direction, and not its size. The other quantities are unchecked. Measured with Dy alone, in other stacks: about −0.25 V from a 1 nm cap, of which an unknown share reached the interface (Van Elshocht et al., Journal of Vacuum Science and Technology B 27, 209, 2009). No measured shift was compared for Nd.", "limits": "There is no silicon channel, gate metal or fixed charge, and the layer was put at the interface by hand. The potentials have no explicit long-range electrostatics. PET-MAD's energies favour large dipoles more than r²SCAN's do, so it probably exaggerates differences between layers. The slab's free faces can set its gap. The melt's height is fixed by an assumed volume for each oxide, which the added thickness mostly repeats.", "note": "This is one small glass. Its step scatters from glass to glass by 0.6 to 1.2 V, depending on the layer, so only the mean of many is a prediction. A state's shares are as our DFT code divides it among the atoms, and another division would give other shares.", "caution": "Some of these results are doubtful; see the notes after them.", "zero_of_the_shifts": "The blank only adds HfO₂ to HfO₂, which should shift nothing, yet its vacuum step lies 0.26 ± 0.05 V from that of the stack with no layer, for an unknown cause. So the zero of these shifts is unsure by about that much, and those from the blank were mostly more negative than the measured ones.", "threshold_shift_of_all_cells_V": {"mean": -0.584, "standard_error": 0.072, "cells": 128, "mean_from_the_stack_with_no_layer": -0.319}, "r2SCAN": {"vacuum_step_hafnia_less_silica_eV": -0.218, "slab_gap_eV": 4.039, "highest_filled_state_shares": {"Si": 0.0, "O": 0.94, "Hf": 0.06, "Nd": 0.0, "Dy": 0.0}, "lowest_empty_state_shares": {"Si": 0.15, "O": 0.6, "Hf": 0.04, "Nd": 0.2, "Dy": 0.01}, "threshold_shift_V": -1.023, "largest_force_left_eV_per_angstrom": 0.833, "dopants": {"Dy": {"effective_coordination_number": 5.43, "oxygen_bond_angstrom": 2.284, "share_of_its_oxygens_on_Si": 0.36, "share_of_its_oxygens_on_Hf": 0.55}, "Nd": {"effective_coordination_number": 5.51, "oxygen_bond_angstrom": 2.39, "share_of_its_oxygens_on_Si": 0.46, "share_of_its_oxygens_on_Hf": 0.61}}, "Si_O_Si_bridges": 43, "oxygens_on_one_Si": 11, "O_O_bonds": 0}, "structure_from_the_learned_potentials": {"cell_angstrom": [10.5, 10.5, 29.0], "elements": "Si Si O O O O Si Si O Si Si Si O O Si O O O O O Si Si Si O Si Si O O Si Si O Si O O O O O Si Si O O O O O O O O O O O Si O Si O O O Si O O O Si O O O O O O O O Si Si O O O O O Hf Hf Hf O O O Hf O O O O O Hf O Hf O Hf O O O O Hf O O Hf O Hf Hf Hf O O Hf Hf O Hf O O O O O Hf O O O O O Hf Hf Hf O Hf O Hf O O O O O O Hf O O O O O Hf O Hf O Nd O O Nd O Dy O O O O O O Nd Nd Dy Nd O O Nd", "tags": "11101110100010000010101010011111000100001110011001001010010111100110010111211111121212222121212112221222111211222212111221212112221111222222112111111111111111111111", "positions_angstrom": [[0.458, 1.517, 10.239], [8.068, 1.107, 8.962], [1.773, 5.669, 9.341], [2.651, 1.291, 7.02], [6.806, 9.952, 11.696], [8.85, 5.767, 12.323], [2.558, 9.364, 12.718], [8.625, 1.405, 5.91], [3.054, 5.899, 13.241], [2.862, 2.906, 6.95], [1.826, 6.92, 8.303], [10.411, 3.842, 5.86], [3.705, 8.469, 13.439], [6.499, 3.457, 7.183], [7.624, 4.631, 7.228], [4.256, 3.054, 6.029], [7.015, 5.874, 6.404], [8.949, 10.359, 5.488], [8.984, 8.602, 12.103], [7.37, 8.236, 5.362], [7.566, 6.271, 13.222], [3.783, 0.12, 7.057], [2.207, 4.079, 9.668], [3.461, 9.398, 6.026], [7.44, 8.519, 11.552], [7.291, 8.768, 8.568], [8.755, 1.414, 7.553], [4.618, 3.87, 13.04], [6.158, 3.776, 12.62], [7.61, 3.882, 10.055], [6.687, 7.27, 12.307], [3.547, 7.086, 14.306], [2.096, 7.242, 5.157], [6.136, 8.044, 7.678], [7.091, 1.838, 5.424], [0.538, 2.37, 15.763], [9.135, 4.276, 6.773], [0.604, 6.722, 5.644], [6.324, 7.329, 6.214], [3.176, 3.6, 8.408], [0.601, 5.098, 11.691], [0.388, 1.534, 11.829], [7.245, 2.368, 9.549], [7.843, 4.937, 8.791], [9.776, 2.42, 5.278], [7.599, 8.024, 9.961], [3.046, 9.556, 11.128], [1.421, 3.504, 6.443], [3.222, 7.095, 7.48], [8.977, 3.638, 10.916], [3.409, 7.758, 6.002], [8.639, 8.682, 7.609], [3.099, 4.359, 12.684], [4.869, 7.239, 5.493], [1.422, 0.381, 9.574], [10.0, 7.893, 5.379], [8.78, 8.806, 5.96], [1.671, 8.292, 9.212], [7.026, 10.352, 8.816], [6.451, 4.346, 11.091], [9.767, 4.372, 12.169], [2.135, 3.355, 13.462], [0.98, 2.968, 9.66], [5.224, 0.85, 6.833], [3.758, 9.966, 8.518], [6.815, 4.894, 13.68], [3.036, 4.156, 11.041], [0.204, 5.249, 5.024], [0.657, 6.54, 7.261], [2.545, 9.716, 9.614], [5.748, 2.313, 6.311], [9.393, 0.953, 9.932], [4.484, 2.558, 15.93], [3.222, 0.184, 17.066], [7.866, 2.54, 23.971], [5.821, 4.248, 18.247], [7.273, 5.872, 18.613], [4.629, 4.231, 19.918], [4.733, 7.706, 19.65], [9.099, 9.469, 19.812], [6.201, 2.485, 20.311], [2.616, 6.045, 23.965], [10.238, 7.896, 19.821], [10.308, 2.543, 23.914], [0.749, 0.5, 18.089], [7.868, 6.039, 23.966], [2.61, 9.544, 23.968], [10.262, 7.796, 21.957], [9.013, 7.792, 23.544], [0.778, 7.995, 18.048], [6.426, 9.54, 22.444], [0.59, 2.606, 20.204], [9.014, 0.789, 23.546], [0.867, 6.086, 20.372], [7.539, 4.287, 22.154], [3.687, 9.641, 19.722], [8.72, 1.382, 18.775], [3.76, 0.792, 23.544], [5.012, 0.79, 21.959], [7.541, 0.788, 22.158], [0.95, 1.782, 13.831], [5.012, 7.79, 21.957], [3.76, 7.793, 23.541], [3.762, 4.292, 23.546], [10.21, 0.633, 19.846], [7.76, 2.594, 16.482], [8.475, 4.083, 18.934], [1.176, 6.045, 22.438], [5.0, 0.662, 19.908], [6.186, 5.981, 20.326], [6.426, 6.039, 22.443], [7.54, 7.792, 22.156], [5.012, 4.291, 21.961], [10.263, 0.792, 21.958], [1.138, 9.54, 20.274], [10.309, 6.044, 23.911], [1.915, 6.335, 17.171], [6.093, 9.557, 20.357], [4.95, 6.699, 15.043], [2.29, 7.796, 22.15], [2.291, 0.795, 22.152], [3.303, 7.758, 18.05], [6.425, 2.538, 22.444], [7.22, 2.584, 18.42], [1.174, 9.545, 22.439], [0.801, 4.57, 17.998], [4.966, 0.711, 16.322], [10.304, 9.545, 23.913], [1.177, 2.544, 22.441], [2.615, 2.544, 23.97], [3.669, 2.514, 19.429], [6.136, 7.548, 18.178], [7.319, 5.64, 16.604], [3.701, 5.926, 19.8], [5.051, 9.54, 23.911], [9.013, 4.289, 23.541], [5.057, 2.54, 23.918], [5.059, 6.044, 23.917], [7.861, 9.541, 23.976], [2.291, 4.294, 22.154], [3.251, 4.885, 16.842], [10.331, 4.476, 19.745], [10.263, 4.29, 21.956], [2.207, 9.468, 18.383], [6.814, 2.377, 12.895], [10.331, 8.114, 14.811], [5.88, 0.96, 18.077], [0.222, 6.13, 15.93], [9.37, 4.362, 15.86], [9.899, 0.406, 14.227], [6.806, 7.98, 16.012], [2.271, 0.235, 13.53], [6.165, 9.968, 15.457], [9.769, 3.445, 13.487], [8.201, 6.995, 14.484], [1.202, 8.436, 12.635], [9.048, 6.432, 19.246], [8.405, 0.869, 12.49], [2.287, 2.675, 17.42], [5.266, 4.623, 15.988], [9.26, 0.636, 16.515], [2.366, 7.355, 15.401], [8.831, 8.924, 16.264], [0.064, 7.242, 11.101]]}, "structure_after_r2SCAN": {"cell_angstrom": [10.5, 10.5, 29.0], "elements": "Si Si O O O O Si Si O Si Si Si O O Si O O O O O Si Si Si O Si Si O O Si Si O Si O O O O O Si Si O O O O O O O O O O O Si O Si O O O Si O O O Si O O O O O O O O Si Si O O O O O Hf Hf Hf O O O Hf O O O O O Hf O Hf O Hf O O O O Hf O O Hf O Hf Hf Hf O O Hf Hf O Hf O O O O O Hf O O O O O Hf Hf Hf O Hf O Hf O O O O O O Hf O O O O O Hf O Hf O Nd O O Nd O Dy O O O O O O Nd Nd Dy Nd O O Nd", "tags": "11101110100010000010101010011111000100001110011001001010010111100110010111211111121212222121212112221222111211222212111221212112221111222222112111111111111111111111", "positions_angstrom": [[0.529, 1.472, 10.127], [8.091, 1.084, 8.968], [1.906, 5.705, 9.357], [2.651, 1.291, 7.02], [7.497, 9.841, 11.736], [9.506, 5.688, 12.236], [2.747, 9.351, 12.828], [8.625, 1.405, 5.91], [3.197, 5.971, 13.049], [2.862, 2.906, 6.95], [1.826, 6.92, 8.303], [10.411, 3.842, 5.86], [4.003, 8.497, 13.412], [6.499, 3.457, 7.183], [7.624, 4.631, 7.228], [4.256, 3.054, 6.029], [7.015, 5.874, 6.404], [8.949, 10.359, 5.488], [9.635, 8.288, 11.286], [7.37, 8.236, 5.362], [8.244, 6.192, 13.165], [3.783, 0.12, 7.057], [2.227, 4.074, 9.779], [3.461, 9.398, 6.026], [8.011, 8.394, 11.356], [7.291, 8.768, 8.568], [8.755, 1.414, 7.553], [4.965, 4.112, 13.113], [6.471, 3.852, 12.604], [7.683, 3.862, 10.015], [7.364, 7.27, 12.386], [3.873, 7.06, 14.212], [2.096, 7.242, 5.157], [6.136, 8.044, 7.678], [7.091, 1.838, 5.424], [0.826, 2.413, 15.629], [9.135, 4.276, 6.773], [0.604, 6.722, 5.644], [6.324, 7.329, 6.214], [3.176, 3.6, 8.408], [0.985, 4.588, 11.269], [0.562, 1.526, 11.719], [7.269, 2.354, 9.546], [7.843, 4.937, 8.791], [9.776, 2.42, 5.278], [7.396, 7.91, 9.892], [2.939, 9.361, 11.152], [1.421, 3.504, 6.443], [3.222, 7.095, 7.48], [9.06, 3.541, 10.851], [3.409, 7.758, 6.002], [8.639, 8.682, 7.609], [3.426, 4.378, 12.604], [4.869, 7.239, 5.493], [1.462, 0.314, 9.502], [10.0, 7.893, 5.379], [8.78, 8.806, 5.96], [1.686, 8.258, 9.224], [7.026, 10.352, 8.816], [6.615, 4.419, 11.078], [10.093, 4.174, 11.949], [2.489, 3.355, 13.384], [1.065, 2.879, 9.515], [5.224, 0.85, 6.833], [3.758, 9.966, 8.518], [7.377, 4.861, 13.593], [3.38, 4.124, 10.967], [0.204, 5.249, 5.024], [0.657, 6.54, 7.261], [2.553, 9.656, 9.606], [5.748, 2.313, 6.311], [9.445, 0.946, 9.899], [4.837, 2.527, 15.618], [3.691, 0.209, 16.821], [8.207, 2.547, 23.656], [6.255, 4.242, 17.973], [7.654, 5.866, 18.328], [4.977, 4.219, 19.588], [5.188, 7.78, 19.358], [9.481, 9.493, 19.466], [6.604, 2.509, 20.002], [2.957, 6.052, 23.649], [10.578, 7.91, 19.511], [10.648, 2.55, 23.598], [1.14, 0.487, 17.754], [8.209, 6.046, 23.651], [2.95, 9.551, 23.653], [10.602, 7.803, 21.642], [9.353, 7.799, 23.228], [1.206, 8.004, 17.743], [6.766, 9.547, 22.128], [0.938, 2.573, 19.986], [9.354, 0.796, 23.23], [1.272, 6.122, 20.036], [7.88, 4.294, 21.839], [4.039, 9.715, 19.495], [9.139, 1.443, 18.51], [4.1, 0.798, 23.229], [5.353, 0.797, 21.644], [7.882, 0.795, 21.842], [1.189, 1.824, 13.717], [5.353, 7.796, 21.642], [4.101, 7.8, 23.226], [4.103, 4.299, 23.23], [10.621, 0.648, 19.54], [8.046, 2.506, 16.168], [9.012, 4.118, 18.327], [1.517, 6.052, 22.122], [5.371, 0.695, 19.6], [6.458, 5.995, 19.999], [6.767, 6.046, 22.127], [7.881, 7.798, 21.84], [5.353, 4.298, 21.645], [10.604, 0.798, 21.643], [1.502, 9.535, 19.971], [10.65, 6.051, 23.596], [2.56, 6.151, 17.317], [6.441, 9.528, 20.02], [5.326, 6.622, 14.767], [2.631, 7.803, 21.834], [2.632, 0.802, 21.837], [3.798, 7.863, 17.823], [6.766, 2.544, 22.129], [7.634, 2.601, 18.125], [1.514, 9.552, 22.123], [1.598, 4.39, 18.058], [5.435, 0.732, 16.043], [10.645, 9.552, 23.598], [1.517, 2.551, 22.125], [2.956, 2.551, 23.654], [4.083, 2.48, 19.093], [6.583, 7.569, 17.881], [7.686, 5.649, 16.338], [3.992, 5.857, 19.188], [5.392, 9.547, 23.596], [9.354, 4.296, 23.226], [5.398, 2.547, 23.602], [5.399, 6.051, 23.602], [8.202, 9.548, 23.661], [2.632, 4.3, 21.839], [3.761, 4.789, 16.539], [10.746, 4.463, 19.466], [10.603, 4.297, 21.64], [2.616, 9.504, 18.117], [6.961, 2.387, 12.867], [10.964, 7.867, 15.284], [6.326, 0.964, 17.802], [0.727, 5.824, 16.146], [9.625, 4.31, 15.649], [10.129, 0.517, 14.091], [7.312, 7.952, 15.748], [2.562, 0.31, 13.456], [6.609, 9.935, 15.217], [10.082, 3.354, 13.334], [8.983, 6.83, 14.428], [1.45, 8.401, 13.116], [9.352, 6.372, 19.202], [8.68, 1.029, 12.426], [2.758, 2.626, 17.031], [5.719, 4.569, 15.659], [9.578, 0.601, 16.309], [2.8, 7.222, 15.412], [9.19, 8.878, 16.272], [0.954, 7.029, 11.407]]}, "notes_on_the_results": {"known_limit": "Where our DFT code holds a lanthanide's 4f shell in the core, it uses pslibrary's PAW files with an added f projector. That projector was set by agreement with VASP, so a repeat in VASP isn't wholly independent. "}, "run_times": ["melt and quench of 2 cells with the learned potential PET-MAD, 64 runs (164 atoms): 2,217 to 6,336 s each on 4 vCPUs (AMD EPYC, Intel Xeon).", "r²SCAN relaxation in our DFT code, 128 runs (164 atoms): 153 to 1,060 s each on 16 vCPUs (AMD EPYC, Intel Xeon).", "HSE06 single point in our DFT code, 4 runs (164 atoms): 430 to 1,171 s each on 16 vCPUs (AMD EPYC, Intel Xeon)."]}